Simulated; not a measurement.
{"formula": "ScPt7Ge2", "space_group": "I4/mmm", "property": "Bader charges", "method": {"name": "r²SCAN, with Bader's analysis of the density", "program": "our DFT code", "known_error": "In our tests on over 100 crystals, our DFT code's and VASP's mean charges of an element differed by 0.01 e in the median, and by about 0.3 e at most, in perchlorates, where our DFT code's match a calculation with all the electrons."}, "notes": ["Sites are numbered by element in the order of the structure's list, and are given only where an element's atoms differ by 0.05 e or more.", "A Bader charge is not an oxidation state: in a salt it's usually smaller, and in an alloy it also counts how the atoms share the space.", "Our own script averages the atoms' charges, and gives any maximum of the density on a bond between two like atoms of a non-metal or metalloid to those atoms.", "Electrons between the atoms, as in an electride, count as an atom's unless the density has a maximum there.", "The values leave out spin–orbit coupling."], "values": {"mean_charges_e": {"Sc": 1.74, "Pt": -0.49, "Ge": 0.84}, "charges_of_unlike_sites_e": {"Pt1": -0.55, "Pt2": -0.4, "Pt3": -0.52}, "mean_basin_volumes_Å3": {"Sc": 9.2, "Pt": 18.8, "Ge": 10.9}}, "structure": {"cell": {"a": 4.015, "c": 20.166}, "sites": [["Sc", "2a", 0, 0, 0], ["Pt", "2b", 0, 0, 0.5], ["Pt", "4d", 0, 0.5, 0.25], ["Pt", "8g", 0, 0.5, 0.0992], ["Ge", "4e", 0, 0, 0.3265]], "relaxed_in": "r²SCAN", "starting_structure": "a calculated one from the Alexandria database"}, "ground_state": {"method": "r²SCAN", "program": "our DFT code", "energy_above_hull_meV_per_atom": 14, "magnetic_order": "none"}, "run_times": {"this_property": ["Our DFT code, r²SCAN single point with Bader charges (10 atoms, 576 k-points): 33 s on 4 vCPUs (AMD EPYC)."]}}